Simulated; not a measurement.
{"formula": "HgIBr", "space_group": "Cmc2_1", "property": "band gap under pressure", "method": {"name": "r²SCAN+rVV10, from cells of slightly less and more volume with the shape and atoms relaxed, at 0 K", "program": "dft", "known_error": "In our tests of r²SCAN on nine mostly stiff crystals without moments, the gap's dE/d ln V was on average 1.0 eV from the measured one and its dE/dP 7 meV per GPa, though a soft crystal's error per GPa can be many times that."}, "notes": ["Its molecules, chains or layers are only weakly bound to one another, so the modulus, and any slope per GPa, is rough.", "The slopes leave out spin–orbit coupling, which can change them.", "The remaining notes are on the crystal's structure and ground state.", "In a crystal of molecules, the gap in r²SCAN+rVV10 was typically 35 to 45% narrower than by G₀W₀ in our tests.", "With spin–orbit coupling a gap in r²SCAN+rVV10 is usually too narrow, so it needn't be nearer the real one than the gap without."], "values": {"gap_slope_with_pressure_meV_per_GPa": -240, "gap_slope_with_log_volume_eV": 2.62, "least_direct_gap_slope_with_log_volume_eV": 2.61, "hydrostatic_bulk_modulus_GPa": 10.9}, "structure": {"cell": {"a": 4.548, "b": 7.199, "c": 13.067}, "sites": [["Hg", "4a", 0, 0.1577, 0], ["I", "4a", 0, 0.111, 0.3618], ["Br", "4a", 0, 0.4158, 0.128]], "relaxed_in": "r²SCAN+rVV10", "starting_structure": "a calculated one from the Materials Project"}, "ground_state": {"method": "r²SCAN+rVV10", "program": "dft", "energy_above_hull_meV_per_atom": 6, "band_gap_eV": 2.34, "band_gap_with_spin_orbit_eV": 2.1, "magnetic_order": "none"}, "notes_on_the_results": {"notes": ["With 2% less and more volume (steps of 0.02 in ln V), and the shape and atoms relaxed, the pressure changes by +0.24 and −0.20 GPa, which is a bulk modulus of 10.9 GPa. Each 1% of volume changes a by 0.66%, b by 0.06% and c by 0.28%.", "The r²SCAN+rVV10 gap changes by −53 meV when squeezed and by +51 meV when stretched, so dE/d ln V is 2.62 eV and dE/dP is −240.0 meV per GPa.", "The least direct gap changes by −53 meV when squeezed and by +51 meV when stretched, so its dE/d ln V is 2.61 eV and its dE/dP is −238.8 meV per GPa."]}, "run_times": {"this_property": ["r²SCAN+rVV10 relaxation in a fixed cell, 8 runs (6 atoms, 243 k-points): from 5 s (1 step) to 21 s (3 steps) on 16 vCPUs, summing to 1.9 min.", "r²SCAN+rVV10 single point with band energies, 3 runs (6 atoms, 48 k-points, bands at 35 k-points): 13 s each on 4 vCPUs (Intel Xeon), summing to 39 s.", "Together these used 33 vCPU-minutes."]}}